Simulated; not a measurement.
{"formula": "V3B2", "space_group": "P4/mbm", "property": "phonon spectrum", "method": {"name": "harmonic phonons by finite displacements in r²SCAN", "program": "The DFT code for the forces and phonopy 4.13 for the interpolation, with our own scripts for the force constants and sums", "known_error": "In our tests on crystals that r²SCAN makes metals without moments, the entropy at 298 K was typically 2% from the measured one and at worst 13% too low (13 crystals), the highest optical frequency at Γ, without any longitudinal shift, typically 4% and at worst 14% (14), and the zone's boundary wasn't tested."}, "notes": ["The force constants are from frozen waves at 7 distinct wavevectors, on a superlattice that is at least 12 Å across.", "The electrons are smeared by 0.15 eV, which weakens any anomaly that comes from the Fermi surface.", "The sums over the modes are given whether or not the crystal survives to each temperature, and leave out anharmonicity, thermal expansion and the electrons' part.", "The k-points can move a metal's low modes far: in our tests a denser mesh raised one by half in one metal, and made a large imaginary one real in another.", "An instability that the Fermi surface causes between the calculated wavevectors could be missed, as could a weak one to a uniform strain.", "The Debye temperature is that of a Debye spectrum with the same mean frequency, and can lie far from the usual one, which rests on the sound waves.", "The dispersion's lines are in the reciprocal axes of the conventional cell, and run from Γ up to the wave that doubles the primitive cell. A point with * is interpolated, which is least sure for the lowest branches, and can make a real mode imaginary."], "structure": {"cell": {"a": 5.701, "c": 3.007}, "sites": [["V", "2a", 0, 0, 0], ["V", "4h", 0.1783, 0.6783, 0.5], ["B", "4g", 0.3892, 0.8892, 0]], "relaxed_in": "r²SCAN", "starting_structure": "a measured one from the Crystallography Open Database"}, "values": {"has_imaginary_modes": false, "highest_frequency_cm-1": 770, "optical_frequencies_at_gamma_cm-1": [239, 242, 285, 285, 285, 301, 301, 301, 302, 319, 319, 334, 354, 358, 358, 552, 552, 552, 557, 570, 570, 612, 612, 615, 615, 732, 770], "frequencies_at_zone_boundary_cm-1": {"X": [159, 159, 169, 169, 252, 252, 281, 281, 287, 287, 306, 306, 330, 330, 342, 342, 356, 356, 552, 552, 552, 552, 561, 561, 595, 595, 620, 620, 759, 759], "M": [221, 221, 222, 222, 233, 233, 242, 242, 307, 307, 311, 311, 312, 312, 341, 341, 363, 363, 548, 548, 553, 553, 555, 555, 594, 594, 621, 621, 753, 753], "Z": [264, 264, 271, 288, 293, 293, 304, 308, 308, 312, 322, 322, 325, 338, 343, 343, 353, 386, 550, 550, 582, 584, 593, 598, 598, 603, 603, 608, 746, 749], "R": [265, 265, 285, 285, 297, 297, 309, 309, 315, 315, 316, 316, 333, 333, 338, 338, 362, 362, 550, 550, 584, 584, 587, 587, 600, 600, 605, 605, 746, 746], "A": [266, 266, 289, 289, 299, 299, 299, 299, 301, 301, 325, 325, 327, 327, 331, 331, 358, 358, 538, 538, 579, 579, 581, 581, 603, 603, 604, 604, 746, 746]}, "dispersion_cm-1": {"(ζ, 0, 0)": {"ζ = 0": [0, 0, 0, 239, 242, 285, 285, 285, 301, 301, 301, 302, 319, 319, 334, 354, 358, 358, 552, 552, 552, 557, 570, 570, 612, 612, 615, 615, 732, 770], "ζ = 1/4*": [82, 89, 139, 224, 225, 273, 274, 291, 296, 297, 309, 317, 320, 326, 329, 346, 358, 358, 551, 552, 553, 555, 564, 568, 600, 605, 617, 619, 743, 768], "ζ = 1/2": [159, 159, 169, 169, 252, 252, 281, 281, 287, 287, 306, 306, 330, 330, 342, 342, 356, 356, 552, 552, 552, 552, 561, 561, 595, 595, 620, 620, 759, 759]}, "(ζ, ζ, 0)": {"ζ = 0": [0, 0, 0, 239, 242, 285, 285, 285, 301, 301, 301, 302, 319, 319, 334, 354, 358, 358, 552, 552, 552, 557, 570, 570, 612, 612, 615, 615, 732, 770], "ζ = 1/4*": [124, 130, 183, 229, 235, 249, 255, 285, 289, 300, 313, 318, 320, 335, 339, 344, 347, 361, 550, 552, 552, 555, 562, 563, 596, 601, 619, 620, 746, 765], "ζ = 1/2": [221, 221, 222, 222, 233, 233, 242, 242, 307, 307, 311, 311, 312, 312, 341, 341, 363, 363, 548, 548, 553, 553, 555, 555, 594, 594, 621, 621, 753, 753]}, "(0, 0, ζ)": {"ζ = 0": [0, 0, 0, 239, 242, 285, 285, 285, 301, 301, 301, 302, 319, 319, 334, 354, 358, 358, 552, 552, 552, 557, 570, 570, 612, 612, 615, 615, 732, 770], "ζ = 1/4*": [168, 168, 239, 264, 275, 296, 296, 304, 305, 314, 314, 322, 322, 333, 335, 343, 347, 347, 559, 559, 567, 577, 577, 585, 600, 606, 606, 613, 740, 759], "ζ = 1/2": [264, 264, 271, 288, 293, 293, 304, 308, 308, 312, 322, 322, 325, 338, 343, 343, 353, 386, 550, 550, 582, 584, 593, 598, 598, 603, 603, 608, 746, 749]}}, "density_of_states": {"bin_width_cm-1": 40, "percent_of_modes": [0, 0, 0, 1, 2, 4, 9, 20, 22, 1, 0, 0, 0, 9, 16, 8, 0, 0, 6, 1]}, "mean_frequency_cm-1": 421, "mean_frequency_by_element_cm-1": {"V": 306, "B": 593}, "debye_temperature_of_the_mean_frequency_K": 807, "widest_gap_cm-1": 152, "branch_groups": [{"branches": 18, "range_cm-1": [0, 386], "kinetic_energy_percent": {"V": 96}}, {"branches": 10, "range_cm-1": [538, 621], "kinetic_energy_percent": {"B": 94}}, {"branches": 2, "range_cm-1": [732, 770], "kinetic_energy_percent": {"B": 99}}], "zero_point_energy_meV_per_atom": 78.3, "vibrational_free_energy_meV_per_atom": {"50 K": 78, "100 K": 78, "200 K": 74, "298 K": 63, "600 K": -4, "1000 K": -146}, "vibrational_entropy_J_per_K_mol_atoms": {"50 K": 0.1, "100 K": 1.5, "200 K": 7.3, "298 K": 13.5, "600 K": 27.9, "1000 K": 39.9}, "isochoric_heat_capacity_J_per_K_mol_atoms": {"50 K": 0.5, "100 K": 4.4, "200 K": 12.9, "298 K": 17.7, "600 K": 22.7, "1000 K": 24.1}, "isochoric_specific_heat_at_298_K_J_per_g_K": 0.508, "mean_on_site_force_constant_N_per_m": {"V": 298, "B": 230}, "rms_displacement_along_one_axis_at_298_K_Å": {"V": 0.047, "B": 0.06}, "rms_displacement_along_one_axis_at_0_K_Å": {"V": 0.034, "B": 0.053}, "rms_displacement_by_axis_at_298_K_Å": {"V": {"c": 0.047, "perpendicular to c": 0.047}, "B": {"c": 0.062, "perpendicular to c": 0.059}}}, "ground_state": {"method": "r²SCAN", "program": "dft", "energy_above_hull_meV_per_atom": 0, "magnetic_order": "none"}, "notes_on_the_results": {"notes": ["The zone's boundary is listed only where a wave doubles the cell. The softest mode there has 90% of its kinetic energy on V, and moves the atoms mostly perpendicular to c. V moves furthest."]}, "run_times": {"this_property": ["r²SCAN single point (10 atoms, 720 k-points): 9 s on 4 vCPUs (AMD EPYC).", "r²SCAN single point, 33 runs: from 17 s (10 atoms, 720 k-points) to 2.9 min (40 atoms, 180 k-points) on 16 vCPUs, summing to 32 min.", "phonopy, phonon spectrum and thermal properties from given force constants (10 atoms): 2 s on 4 vCPUs (AMD EPYC).", "phonopy, phonon density of states from given force constants (10 atoms): 2 s on 4 vCPUs (AMD EPYC).", "phonopy, phonon dispersion from given force constants (10 atoms): 1 s on 4 vCPUs (AMD EPYC).", "Together these used 8.6 vCPU-hours."]}}